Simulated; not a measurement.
{"formula": "CuAlSe2", "space_group": "I-42d", "property": "Seebeck coefficient against doping and temperature", "of": {"carriers": "holes"}, "method": {"name": "Boltzmann equation at a constant relaxation time, on r²SCAN's bands with spin–orbit coupling", "program": "The DFT code and BoltzTraP2 26.3.1", "known_error": "In our only tests with gaps over 1 eV in r²SCAN, on three oxides and TiCoSb, whose gaps reach 2.2 eV, it fell short of all 14 measured coefficients, typically by a third."}, "notes": ["BoltzTraP2 interpolated the bands from 119 k-points that symmetry leaves distinct, and misses further points near the edges by about 2 meV.", "Each mass is that of one parabolic band with as many holes and the same conductivity or Seebeck coefficient.", "The values without an axis are for grains of all orientations side by side.", "While one sign of carrier conducts, the coefficient depends on how the relaxation time changes with energy, and not on its length. The second set of values has scattering in proportion to the density of states, which in doped crystals missed measurements by more, nearly always falling short, and sometimes had the wrong sign.", "Doping only moves the Fermi level in the static crystal's bands, which is crude at 10²¹ per cm³. Phonon drag and polarons are left out, and whether the crystal can be so doped or so heated isn't calculated.", "The remaining notes are on the crystal's structure and ground state.", "r²SCAN puts Cu's and Ag's filled d levels too high, so such a compound's gap is typically 0.6 to 1.1 eV too narrow, and can close."], "caution": "Some of these results are doubtful; see the notes after them.", "values": {"net_doping_per_cm3": [1e+18, 1e+19, 1e+20, 1e+21], "seebeck_coefficient_microvolt_per_K": {"300 K": [510, 320, 171, 83], "600 K": [679, 482, 296, 150], "900 K": [763, 566, 371, 196]}, "seebeck_coefficient_with_scattering_by_density_of_states_microvolt_per_K": {"300 K": [392, 203, 64, 17], "600 K": [536, 339, 159, 45], "900 K": [617, 430, 238, 86]}, "seebeck_coefficient_by_axis_microvolt_per_K": {"a": {"300 K": [531, 340, 180, 83], "600 K": [687, 490, 302, 151], "900 K": [768, 570, 375, 198]}, "c": {"300 K": [484, 295, 156, 84], "600 K": [665, 469, 287, 148], "900 K": [756, 559, 365, 192]}}, "conductivity_over_relaxation_time_1e18_per_ohm_m_s": {"300 K": [0.03, 0.29, 2.5, 19], "600 K": [0.022, 0.21, 2.1, 17], "900 K": [0.017, 0.17, 1.6, 14]}, "conductivity_over_relaxation_time_by_axis_1e18_per_ohm_m_s": {"a": {"300 K": [0.024, 0.24, 2.3, 18], "600 K": [0.02, 0.2, 1.9, 16], "900 K": [0.016, 0.16, 1.6, 14]}, "c": {"300 K": [0.041, 0.39, 2.9, 21], "600 K": [0.025, 0.25, 2.3, 19], "900 K": [0.019, 0.19, 1.8, 16]}}, "undoped_seebeck_coefficient_microvolt_per_K": {"900 K": -665}, "undoped_seebeck_coefficient_with_scattering_by_density_of_states_microvolt_per_K": {"900 K": -812}, "undoped_seebeck_coefficient_by_axis_microvolt_per_K": {"a": {"900 K": -673}, "c": {"900 K": -651}}, "undoped_conductivity_over_relaxation_time_1e18_per_ohm_m_s": {"900 K": 0.00066}, "undoped_conductivity_over_relaxation_time_by_axis_1e18_per_ohm_m_s": {"a": {"900 K": 0.00065}, "c": {"900 K": 0.0007}}, "undoped_carriers_of_each_sign_per_cm3": {"900 K": 4000000000000000.0}, "fermi_level_below_the_valence_band_top_eV": {"300 K": [-0.08, -0.02, 0.06, 0.19], "600 K": [-0.25, -0.13, 0.0, 0.16], "900 K": [-0.46, -0.28, -0.1, 0.11]}, "conductivity_mass_in_electron_masses": {"300 K": [0.95, 0.98, 1.1, 1.5], "600 K": [1.3, 1.3, 1.4, 1.6], "900 K": [1.7, 1.7, 1.7, 2.0]}, "seebeck_mass_in_electron_masses": {"300 K": [1.1, 1.2, 1.6, 2.9], "600 K": [2.1, 2.1, 2.3, 3.1], "900 K": [2.7, 2.7, 2.8, 3.1]}, "highest_power_factor_over_relaxation_time_1e10_W_per_m_K2_s": {"300 K": 14, "600 K": 39, "900 K": 55}, "doping_at_that_power_factor_per_cm3": {"300 K": 1e+21, "600 K": 1e+21, "900 K": 1e+21}, "seebeck_coefficient_at_that_power_factor_microvolt_per_K": {"300 K": 83, "600 K": 150, "900 K": 196}, "with_a_coefficient_of_at_least_100_microvolt_per_K": {"highest_power_factor_over_relaxation_time_1e10_W_per_m_K2_s": {"300 K": 12}, "doping_at_that_power_factor_per_cm3": {"300 K": 6e+20}, "seebeck_coefficient_at_that_power_factor_microvolt_per_K": {"300 K": 101}}, "gap_of_these_bands_eV": 1.48}, "structure": {"cell": {"a": 5.595, "c": 11.046}, "sites": [["Cu", "4a", 0, 0, 0], ["Al", "4b", 0, 0, 0.5], ["Se", "8d", 0.2526, 0.25, 0.125]], "relaxed_in": "r²SCAN", "starting_structure": "a measured one from the Crystallography Open Database"}, "ground_state": {"method": "r²SCAN", "program": "dft", "energy_above_hull_meV_per_atom": 0, "magnetic_order": "none"}, "notes_on_the_results": {"notes": ["The bands have a gap of 1.48 eV, against a gap of 1.50 eV without spin–orbit coupling.", "Within 0.3 eV of their top, the valence bands have maxima at Γ (one valley), at Γ (one valley, 0.13 eV lower) and at Γ (one valley, 0.20 eV lower).", "The undoped values hang on the gap, and the coefficient above all on the assumption that electrons and holes have the same relaxation time. At 900 K they hold only for a perfect crystal, since a real one's defects can outnumber so few carriers. At 900 K the coefficient can be tens of μV/K off, since the sums count no state over 18 kT from the Fermi level. At 300 and 600 K the gap is too wide for the sums to give them.", "The highest power factor is sought among the dopings of 10¹⁷ to 10²¹ per cm³ that give the coefficient the carriers' own sign, and leave the Fermi level within 0.5 eV of the gap. At 300, 600 and 900 K it is still rising at one of those limits. At 300 K its coefficient is under 100 μV/K in size, so the carriers' own conduction of heat would leave a poor thermoelectric."]}, "run_times": {"this_property": ["r²SCAN+SOC single point with band energies, 3 runs (8 atoms, 75 k-points): from 18 s (bands at 41 k-points) to 30 s (bands at 30 k-points) on 16 vCPUs, summing to 73 s.", "r²SCAN+SOC single point with band energies (8 atoms, 75 k-points, bands at 3 k-points): 28 s on 4 vCPUs (AMD EPYC).", "BoltzTraP2, band interpolation and Boltzmann transport (8 atoms, 16 bands, 119 irreducible k-points): 11 s on 4 vCPUs (Intel Xeon).", "BoltzTraP2, band interpolation and search for valleys (8 atoms, 16 bands, 119 irreducible k-points): 10 s on 4 vCPUs (Intel Xeon).", "Together these used 23 vCPU-minutes."]}}